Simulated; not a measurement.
{"formula": "SrNi2Cu4", "space_group": "I4/mmm", "property": "electric field gradients and quadrupole couplings", "method": {"name": "r²SCAN", "program": "our DFT code", "known_error": "In our tests on 74 crystals, 83 quadrupole couplings of various elements lay typically 10% from the measured ones, and within 25% four times in five, though small ones can be far off."}, "notes": ["The gradients are for atoms at rest. Vzz is the tensor's principal value of largest size. A coupling is the size of eQVzz/h, for the isotope's tabulated quadrupole moment Q (Stone, IAEA, INDC(NDS)-0833, 2021).", "The gradient at Ni is less sure than the known error says. In our repeats of gradients over 0.3 × 10²¹ V/m² that passed our other checks, our DFT code's and VASP's sizes differed by over a quarter at 17 of 48 sites of Ni and 12 of 44 of Ir, against 4% of all others."], "caution": "Some of these results are doubtful; see the notes after them.", "structure": {"cell": {"a": 6.329, "c": 4.901}, "sites": [["Sr", "2a", 0, 0, 0], ["Ni", "4d", 0, 0.5, 0.25], ["Cu", "8h", 0.3061, 0.3061, 0]], "relaxed_in": "r²SCAN", "starting_structure": "a calculated one from the Alexandria database"}, "values": {"sites": {"Sr": {"Vzz_1e21_V_per_m2": -1.06, "asymmetry": 0.0, "isotope": "87Sr", "quadrupole_coupling_size_MHz": 7.85, "highest_NQR_line_MHz": 1.31}, "Ni": {"Vzz_1e21_V_per_m2": 0.01}, "Cu": {"Vzz_1e21_V_per_m2": 4.81, "asymmetry": 0.95, "Vzz_axis": "at right angles to c (towards a neighbouring Sr)", "isotope": "63Cu", "quadrupole_coupling_size_MHz": 25.6, "highest_NQR_line_MHz": 14.6}}}, "ground_state": {"method": "r²SCAN", "program": "our DFT code", "energy_above_hull_meV_per_atom": 128, "magnetic_order": "none"}, "notes_on_the_results": {"notes": ["By Löwdin's projections, Cu's d orbitals hold 9.77 electrons, and dxy + dx²−y² − (dxz + dyz)/2 − dz² is −0.01, with z along the axis of Vzz. These counts move charge from anions to cations, so they compare only between sites with like neighbours, and to about 0.03 electron. A positive imbalance makes Vzz more positive, but uneven p orbitals, which aren't counted, often outweigh it.", "At Sr and Ni, a coarser mesh of k-points may change the gradient by up to a quarter, or by 0.04 × 10²¹ V/m² where it is small.", "At Ni the asymmetry comes out as 0.00, and 61Ni's coupling and highest NQR line as 0.039 and 0.019 MHz. Only Vzz is given as a value, and it shows only that the gradient is near zero, since in a metal so small a one may be mostly the k-mesh's noise.", "Where the asymmetry is near 1, Vzz's sign and axis say little."]}, "run_times": {"this_property": ["Our DFT code, r²SCAN single point with electric field gradients (7 atoms, 4,000 k-points): 10 s on 16 vCPUs (AMD EPYC).", "Our DFT code, r²SCAN single point with electric field gradients (7 atoms, 13×13×13 k-mesh): 71 s on 4 vCPUs (Intel Xeon).", "Our DFT code, r²SCAN single point (7 atoms, 864 k-points): 43 s on 4 vCPUs (Intel Xeon).", "Together these used 10 vCPU-minutes."]}}